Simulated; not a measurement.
{"formula": "Ba12Pt2Bi5", "space_group": "C2/m", "property": "electric field gradients and quadrupole couplings", "method": {"name": "r²SCAN+rVV10", "program": "dft", "known_error": "In our tests on 74 crystals, none a known magnet or with a U, 83 quadrupole couplings lay typically 10% from the measured ones, but small ones can be far off, and in four salts with nearly degenerate d orbitals Fe's Mössbauer splittings were mostly 1.6 to 3 times too large."}, "notes": ["Spin–orbit coupling is left out, which can move the gradients at and beside Pt and Bi. In our tests it moved some heavy elements' by next to nothing, and Bi's in Bi₂Se₃ by over half.", "The gradients are those of the magnetic state, whose order, uneven filling of the orbitals or slight distortion can give a site a gradient or an asymmetry that the structure's symmetry forbids. An NQR line leaves out the hyperfine field of that order, which would split it."], "caution": "Some of these results are doubtful; see the notes after them.", "structure": {"cell": {"a": 19.255, "b": 9.033, "c": 11.109, "beta": 106.69}, "sites": [["Ba", "4i", 0.0057, 0, 0.8166], ["Ba", "4i", 0.4978, 0, 0.7908], ["Ba", "8j", 0.1464, 0.2563, 0.5684], ["Ba", "8j", 0.1655, 0.2636, 0.0877], ["Pt", "4g", 0, 0.2587, 0], ["Bi", "2c", 0, 0, 0.5], ["Bi", "4i", 0.2983, 0, 0.6427], ["Bi", "4i", 0.3104, 0, 0.1619]], "relaxed_in": "r²SCAN+rVV10", "starting_structure": "a calculated one from the Alexandria database"}, "values": {"sites": null}, "ground_state": {"method": "r²SCAN+rVV10", "program": "dft", "energy_above_hull_meV_per_atom": 100, "magnetic_order": "ferromagnetic"}, "notes_on_the_results": {"notes": ["The gradients are for atoms at rest. Vzz is the tensor's principal value of largest size, in 10²¹ V/m², and η its asymmetry. C_Q is the size of eQVzz/h, for ²⁰⁹Bi, which has spin 9/2 and Q = −422 mb (arXiv:2503.19488). A site's number counts its element's sites in the structure's order. None is given as a value, since a gradient at Bi didn't settle.", "At Bi1, Vzz = +14.1 along b and η = 0.25, so ²⁰⁹Bi has C_Q = 143 MHz and its highest NQR line at 23.8 MHz. A coarser mesh of k-points changes it by 15%.", "The gradient at Bi2 didn't settle, since its Vzz of about −4.19 changes by 1.11 on a coarser mesh of k-points.", "The gradient at Bi3 didn't settle, since its Vzz of about +6.49 changes by 2.14 on a coarser mesh of k-points.", "By Löwdin's projections, Bi1's p orbital along the axis of Vzz holds 1.33 electrons, and the two across it 1.35 each on average. These counts move charge from anions to cations, so they compare only between sites with like neighbours, and to about 0.03 electron. In our tests an imbalance of under 0.2 electron followed the gradient poorly.", "Vzz at other sites: Ba1 −18.3, Ba2 −7.97, Ba3 −6.01, Ba4 +3.40 to +3.74 (with η = 0.85, so of unsure sign), Pt +19.6. Vzz at Ba4 is unsure, since it changes much with the k-points.", "At another element's site that isn't called unsure, a coarser mesh of k-points may change the gradient by up to a quarter, or by 0.04 × 10²¹ V/m² where it is small.", "The remaining notes are on the crystal's structure and ground state.", "DFT often gives a metal weak moments that the real one lacks, so this one's may not be real.", "The ground state's bands, in r²SCAN+rVV10, touch or overlap only slightly, and that functional can close a real gap."]}, "run_times": {"this_property": ["r²SCAN+rVV10 single point with electric field gradients, 2 runs (19 atoms, spin-polarised, 800 eV cutoff): 19 min (120 k-points) and 62 min (245 k-points) on 32 vCPUs (Intel Xeon).", "r²SCAN+rVV10 single point (19 atoms, 120 k-points, spin-polarised): 12 min on 16 vCPUs (Intel Xeon).", "Together these used 47 vCPU-hours."]}}